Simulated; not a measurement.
{"formula": "BaIn2O4", "space_group": "P2_1/c", "property": "Seebeck coefficient against doping and temperature", "of": {"carriers": "electrons"}, "method": {"name": "Boltzmann equation at a constant relaxation time, on r²SCAN's bands with spin–orbit coupling", "program": "The DFT code and BoltzTraP2 26.3.1", "known_error": "In our only tests with gaps over 1 eV in r²SCAN, on three oxides and TiCoSb, whose gaps reach 2.2 eV, it fell short of all 14 measured coefficients, typically by a third. Our checks add no k-points between the lines that a note describes, so a value can occasionally be off by several times what they show, above all where many bands cross near an edge, as in a supercell."}, "notes": ["Each mass is that of one parabolic band with as many electrons and the same conductivity or Seebeck coefficient.", "The values without an axis are for grains of all orientations side by side. In so low a symmetry the axes are the conductivity's principal ones, which are found anew at each doping and temperature.", "While one sign of carrier conducts, the coefficient depends on how the relaxation time changes with energy, and not on its length. The second set of values has scattering in proportion to the density of states, which in doped crystals missed measurements by more, nearly always falling short, and sometimes had the wrong sign.", "The highest power factor is sought among the dopings of 10¹⁷ to 10²¹ per cm³ that give the coefficient the carriers' own sign, and leave the Fermi level within 0.5 eV of the gap.", "Doping only moves the Fermi level in the static crystal's bands, which is crude at 10²¹ per cm³. Phonon drag and polarons are left out, and whether the crystal can be so doped or so heated isn't calculated.", "The remaining notes are on the crystal's structure and ground state.", "The gap of an oxide of Zn, Cd, In or tetravalent Sn in r²SCAN is often half the real one."], "caution": "Some of these results are doubtful; see the notes after them.", "structure": {"cell": {"a": 10.424, "b": 5.847, "c": 14.478, "beta": 110.06}, "sites": [["Ba", "4e", 0.0799, 0.2438, 0.4384], ["Ba", "4e", 0.2461, 0.7436, 0.3092], ["In", "4e", 0.0821, 0.2433, 0.1864], ["In", "4e", 0.2729, 0.7496, 0.5701], ["In", "4e", 0.3784, 0.2457, 0.6929], ["In", "4e", 0.4445, 0.2462, 0.4462], ["O", "4e", 0.0089, 0.0175, 0.2677], ["O", "4e", 0.0914, 0.6948, 0.4463], ["O", "4e", 0.1881, 0.0419, 0.6149], ["O", "4e", 0.2155, 0.5069, 0.6543], ["O", "4e", 0.2833, 0.2025, 0.8168], ["O", "4e", 0.367, 0.5755, 0.9803], ["O", "4e", 0.419, 0.0523, 0.065], ["O", "4e", 0.4614, 0.5958, 0.1917]], "relaxed_in": "r²SCAN", "starting_structure": "a calculated one from the Materials Project"}, "values": {"net_doping_per_cm3": [1e+18, 1e+19, 1e+20, 1e+21], "seebeck_coefficient_microvolt_per_K": {"300 K": [-334, -152, -42, null], "600 K": [-424, -232, -81, null], "900 K": [-478, -283, -114, null]}, "seebeck_coefficient_with_scattering_by_density_of_states_microvolt_per_K": {"300 K": [-288, -114, -22, null], "600 K": [-375, -185, -47, null], "900 K": [-426, -232, -71, null]}, "seebeck_coefficient_by_axis_microvolt_per_K": {"best conducting": {"300 K": [-334, -152, -42, null], "600 K": [-425, -233, -83, null], "900 K": [-480, -286, -118, null]}, "second": {"300 K": [-334, -152, -42, null], "600 K": [-423, -231, -81, null], "900 K": [-477, -282, -114, null]}, "third": {"300 K": [-334, -152, -41, null], "600 K": [-424, -232, -79, null], "900 K": [-477, -282, -110, null]}}, "conductivity_over_relaxation_time_1e18_per_ohm_m_s": {"300 K": [0.095, 0.94, 8.4, null], "600 K": [0.091, 0.9, 8.2, null], "900 K": [0.087, 0.87, 8.0, null]}, "conductivity_over_relaxation_time_by_axis_1e18_per_ohm_m_s": {"best conducting": {"300 K": [0.1, 0.99, 8.9, null], "600 K": [0.096, 0.95, 8.8, null], "900 K": [0.093, 0.92, 8.6, null]}, "second": {"300 K": [0.096, 0.95, 8.3, null], "600 K": [0.092, 0.91, 8.2, null], "900 K": [0.087, 0.86, 7.9, null]}, "third": {"300 K": [0.09, 0.88, 7.8, null], "600 K": [0.086, 0.85, 7.7, null], "900 K": [0.082, 0.81, 7.4, null]}}, "undoped_seebeck_coefficient_microvolt_per_K": {"900 K": -865}, "undoped_seebeck_coefficient_with_scattering_by_density_of_states_microvolt_per_K": {"900 K": -1016}, "undoped_seebeck_coefficient_by_axis_microvolt_per_K": {"best conducting": {"900 K": -588}, "second": {"900 K": -1052}, "third": {"900 K": -1056}}, "undoped_conductivity_over_relaxation_time_1e18_per_ohm_m_s": {"900 K": 9e-05}, "undoped_conductivity_over_relaxation_time_by_axis_1e18_per_ohm_m_s": {"best conducting": {"900 K": 0.00011}, "second": {"900 K": 8.3e-05}, "third": {"900 K": 7.8e-05}}, "undoped_carriers_of_each_sign_per_cm3": {"900 K": 940000000000000.0}, "fermi_level_above_the_conduction_band_bottom_eV": {"300 K": [-0.03, 0.05, 0.25, null], "600 K": [-0.12, 0.01, 0.24, null], "900 K": [-0.24, -0.05, 0.22, null]}, "conductivity_mass_in_electron_masses": {"300 K": [0.3, 0.3, 0.34, null], "600 K": [0.31, 0.31, 0.34, null], "900 K": [0.32, 0.33, 0.35, null]}, "seebeck_mass_in_electron_masses": {"300 K": [0.29, 0.29, 0.3, null], "600 K": [0.29, 0.29, 0.3, null], "900 K": [0.3, 0.3, 0.3, null]}, "highest_power_factor_over_relaxation_time_1e10_W_per_m_K2_s": {"300 K": 2.2, "600 K": 6.0, "900 K": 11}, "doping_at_that_power_factor_per_cm3": {"300 K": 1e+19, "600 K": 4e+19, "900 K": 7e+19}, "seebeck_coefficient_at_that_power_factor_microvolt_per_K": {"300 K": -132, "600 K": -137, "900 K": -138}, "gap_of_these_bands_eV": 1.86}, "ground_state": {"method": "r²SCAN", "program": "dft", "energy_above_hull_meV_per_atom": 20, "magnetic_order": "none"}, "notes_on_the_results": {"notes": ["The bands have a gap of 1.86 eV, against a gap of 1.86 eV without spin–orbit coupling.", "The sums count the calculated bands' states within 1.2 eV of the band edges, with BoltzTraP2's limit on the Fermi function's argument (fd._FD_XMAX) set to 60. For the second set, our script finds the mean squared velocity at each energy in bins of 0.005 meV, on up to eight randomly shifted k-meshes.", "BoltzTraP2 interpolated the bands from 1,107 k-points that symmetry leaves distinct, and misses further points near the edges by about 1 meV. The crystal's lattice planes lie up to 13.6 Å apart, so each k-point near a band edge was put on a line of 16 across the zone, at right angles to those planes. As a check, the sums were repeated with lines of half as many, and with a Fourier series that is smoother from one line to the next, each time with other random shifts. That changes the given tables of Seebeck coefficients and conductivities by 4% or less, with a coefficient's size taken as at least 86 μV/K and at most 500.", "The undoped values hang on the gap, and the coefficient above all on the assumption that electrons and holes have the same relaxation time. At 900 K they hold only for a perfect crystal, since a real one's defects can outnumber so few carriers. At 300 and 600 K so few carriers cross the gap that they aren't given.", "A null Seebeck coefficient at one doping is where the Fermi level would lie over 0.5 eV beyond the gap, which wasn't calculated.", "The remaining notes are on the crystal's structure and ground state.", "The crystal lies 20 meV per atom above another structure of this formula, one from OQMD in space group P2_1/m."]}, "run_times": {"this_property": ["r²SCAN+SOC single point with band energies, 4 runs (56 atoms, 12 k-points): from 1.8 min (bands at 18 k-points) to 3.9 min (bands at 70 k-points) on 16 vCPUs (AMD EPYC), summing to 11 min.", "r²SCAN+SOC single point with band energies, 11 runs (56 atoms, 12 k-points): from 4.5 min (bands at 86 k-points) to 18 min (bands at 87 k-points) on 16 vCPUs (Intel Xeon), summing to 1.8 h.", "BoltzTraP2, band interpolation and Boltzmann transport, 3 runs (56 atoms, 42 bands): from 19 s (559 irreducible k-points) to 54 s (1,107 irreducible k-points) on 4 vCPUs (AMD EPYC), summing to 1.7 min.", "Together these used 32 vCPU-hours."]}}